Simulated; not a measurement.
{"film": "amorphous Ga–Zn oxide (Ga:Zn = 5:1)", "defect": "an oxygen vacancy", "method": "Plane-wave PAW DFT in VASP 6.6.1, with the potentials In_d, Ga_d_GW, Zn, O and H, at 450 eV, in a periodic amorphous cell of about 72 metal atoms, made self-consistent at the one k-point (¼, ¼, ¼). Each run begins with a rough one in PBEsol, which in a charged cell gives a BRMIX warning, as it starts from neutral atoms. Every run is a single point at a structure that r²SCAN relaxed in our DFT code, in a cell that a learned potential had quenched. A defect's structure is a minimum from a search about one site. It needn't be the lowest there, nor its charge the stable one. The cell has one defect for about 100 O, and a uniform background cancels any charge. Its O are matched to the perfect film's by the least movement, which also names any vacant site, and a distance from the defect is from the nearest of that site and its H. r²SCAN and LAK are meta-GGAs, and HSE06 is a screened hybrid. A shift is a core electron's binding energy, as XPS sees it, less its element's mean in the perfect cell. An initial-state shift has no hole, and is that of the depth of r²SCAN's 1s level, for the metals too. A shift with the hole comes from the cost in total energy of taking an electron from one atom's O 1s, In 3d, Ga 2p or Zn 2p shell and out of the cell, while the valence electrons relax, without spin, and the atoms and the other core electrons are held. That cost less the 1s level's depth is set against its mean over eight O, or two atoms of that metal, drawn at random from the perfect cell, and the difference is added to the initial-state shift. A defect's cell is aligned with the perfect one on the levels of the half of the atoms that lie furthest from the defect. The atoms described are any hydroxyl's O, the nearest metal to any H on metal and, where electrons are trapped, the nearby metal or pair of metals whose spheres gain most s electrons in r²SCAN. Beside an H, those must also match the metals that hold the electrons in our DFT code. If that leaves no O or no metal, the most changed one is added, which is that within 4 Å whose 1s level the defect moves most, up or down. In, Ga and Zn count as bonded to O within 2.65, 2.35 and 2.5 Å, and to H within 2.45, 2.2 and 2.25, and H to O within 1.3.", "film's_making": "The film is modelled by 8 cubic, periodic and stoichiometric cells of 174 atoms, with no surface and no hydrogen of their own. A learned potential cooled each from a melt, at 10 K/ps from 1,900 to 700 K, at no pressure. r²SCAN relaxed the cells to zero pressure, though a cube keeps a shear stress of about 1 GPa, and aged them: it put a vacancy (neutral, and +2) or a proton at each O, or a hydride beside each metal atom, relaxed, undid that and relaxed again, and kept any form that was over 0.04 eV lower with no O–O or metal–metal bond. A wider search can still find lower ones. A sputtered or ALD film isn't made so, and its structure may differ.", "known_errors": "An initial-state shift can have the wrong sign beside a defect: in our first 450 or so defects, r²SCAN's hole added 0.4 to 1.0 eV at a hydroxyl, and took 0.3 to 1.0 eV from a metal with trapped electrons, 0.2 ± 0.1 from a hydride's metal and 0.1 ± 0.2 from an O beside a vacancy. Beside a charged defect that was alone, with no free carriers, the shifts would be roughly 0.2 eV higher for each positive charge and lower for each negative one, which can be 100% of them, and that isn't added. The few drawn atoms leave the zero of the shifts with a hole unsure by about 0.04 eV, or 8% of a shift of 0.5 eV. In five defects' cells, a cutoff of 600 eV or four k-points moved r²SCAN's shifts by at most 0.01 eV, or 2% of their mean size. Between gases, such shifts were within about 5% of those of PySCF with all electrons, though each metal had only two or three gases. No larger cell was tried, and no second code has repeated a film.", "lab_check": "Against hydroxyls' measured O 1s shifts in eight crystalline hydroxides and oxyhydroxides, r²SCAN's were 14% (0.16 eV) off on average, mostly too small, which passes our bar of 25%. LAK's and HSE06's were 12% off. In amorphous InGaZnO₄, ZnGa₂O₄ and ZnAl₂O₄, seven separations of O 1s from a metal's line, less the same in that metal's own oxide, were 92% (0.23 eV) off in r²SCAN, which misses that bar, though the sources themselves scatter by 0.1 to 0.3 eV. The shifts of metal–metal bonds in GaSe and InSe had the right sign and were 33% too small, but are too few for a test. No shift at a vacancy or a hydride was checked.", "series": "XPS shifts: oxygen vacancies in amorphous Ga–Zn oxide (Ga:Zn = 5:1)", "cell": {"name": "cell 5, site 85", "atoms_with_no_defect": "Ga60 Zn12 O102", "side_Å": 12.83, "film's_density_g/cm³": 5.2}, "charge": "+2", "metals_about_the_vacant_site_in_the_perfect_film": "Ga3", "atoms_within_4_Å_of_the_defect_or_described_below,_by_their_numbers_in_this_cell,_xyz_in_Å": "the vacant site: 0.00 0.00 0.00; Ga 32: 1.34 1.20 -0.24; O 76: 1.62 -0.35 0.82; Ga 21: 0.17 -0.83 1.73; O 81: -1.17 0.40 1.65; O 152: 1.65 0.02 -1.80; O 105: 0.37 2.39 0.96; Ga 10: -2.44 0.89 0.34; O 116: -1.69 1.18 -1.66; O 84: -0.55 -2.42 1.15; O 143: -2.99 -0.85 -0.04; O 94: 0.86 2.65 -1.44; Ga 39: 1.28 -1.75 -2.34; Ga 53: -1.65 -0.24 -2.83; O 72: -0.51 -1.75 -2.82; Ga 7: -2.44 -2.26 1.02; O 135: 1.87 -2.82 -0.98; O 141: 3.03 1.72 0.73; Ga 48: 0.77 -3.47 0.33; Ga 50: -0.56 3.51 -0.33; O 170: -2.25 2.79 0.55; O 83: 0.21 -0.67 3.62; Ga 29: 3.50 0.15 1.57; Ga 16: -1.59 0.26 3.58; Ga 59: -0.11 2.86 2.69", "about_this_form": ["The film doesn't go back once this defect is undone, so its changes include a lasting rearrangement."], "atoms": [{"line": "O 1s of atom 83", "is": "the most changed O within 4 Å", "neighbours_(and_how_many_O_each_metal_has)": "Ga at 1.89 Å (4 O), Ga at 1.90 Å (4 O), Ga at 2.02 Å (5 O), Ga at 2.05 Å (5 O)", "from_the_defect_Å": 3.69, "in_the_perfect_film": "Ga at 1.85 Å (4 O), Ga at 1.91 Å (5 O), Ga at 1.95 Å (5 O)", "moved_from_there_Å": 0.79, "initial-state_shift_in_r²SCAN_eV": 0.98, "of_which_the_change_from_the_perfect_film_eV": 0.78, "shift_with_the_hole_eV": {"r²SCAN": 0.96, "LAK": 0.97, "HSE06": 1.0}}, {"line": "Ga 2p of atom 32", "is": "the most changed metal within 4 Å", "neighbours": "O at 1.89, 1.95, 1.95, 1.99 and 2.02 Å; nearest metal Ga at 2.92 Å", "from_the_defect_Å": 1.82, "in_the_perfect_film": "O at 1.78, 1.84, 1.87 and 1.87 Å; nearest metal Ga at 2.74 Å", "moved_from_there_Å": 0.82, "initial-state_shift_in_r²SCAN_eV": 0.43, "of_which_the_change_from_the_perfect_film_eV": 0.58, "shift_with_the_hole_eV": {"r²SCAN": 0.37, "LAK": 0.39, "HSE06": 0.4}}], "other_atoms_within_4_Å": {"columns": "the atom (and its neighbours), its distance from the defect in Å, its initial-state shift in r²SCAN, and the change in that from the perfect film, in eV", "rows": ["O 76 (Ga3) 1.85 0.02 -0.10", "Ga 21 (4 O, was 5 O) 1.93 0.21 0.18", "O 81 (Ga3) 2.06 -0.35 -0.11", "O 152 (Ga3) 2.45 0.06 -0.17", "O 105 (Ga3) 2.60 -0.33 0.00", "Ga 10 (5 O) 2.62 0.03 0.01", "O 116 (Ga3) 2.64 0.20 0.23", "O 84 (Ga3) 2.73 0.83 0.43", "O 143 (Ga2Zn) 3.11 -0.39 -0.10", "O 94 (Ga3) 3.14 0.03 -0.16", "Ga 39 (4 O) 3.19 0.00 -0.05", "Ga 53 (4 O) 3.28 -0.12 0.19", "O 72 (Ga3) 3.36 0.58 0.22", "Ga 7 (5 O, was 4 O) 3.48 0.05 0.03", "O 135 (Ga2Zn) 3.53 0.19 -0.11", "O 141 (Ga3) 3.56 0.46 0.71", "Ga 48 (4 O) 3.57 0.34 0.35", "Ga 50 (5 O) 3.57 -0.03 0.20", "O 170 (Ga3Zn, was Ga3) 3.63 -0.21 -0.30", "Ga 29 (5 O, was 4 O) 3.84 0.20 0.20", "Ga 16 (5 O, was 4 O) 3.93 0.29 0.32", "Ga 59 (5 O) 3.93 0.35 0.32"]}, "initial-state_shifts_in_r²SCAN_of_the_cell's_101_O": {"mean_change_from_the_perfect_film_of_the_13_within_4_Å_eV": 0.1, "greatest_eV": {"here": 0.98, "at_the_same_sites_in_the_perfect_film": 0.77}, "number_over_+0.8_eV": {"here": 2, "at_the_same_sites_in_the_perfect_film": 0}}, "rough_addition_to_the_shifts_beside_the_defect_if_it_were_alone,_with_no_background_or_free_carriers,_as_a_point_charge_in_the_film's_calculated_static_permittivity_eV": 0.47, "mean_seconds_for_one_hole_on_16_vCPUs,_with_the_last_two_starting_from_r²SCAN's_orbitals": {"the start in PBEsol": 270, "r²SCAN": 308, "LAK": 300, "HSE06": 2956}, "run_times": ["r²SCAN ground state, with core levels and field gradients, in VASP, 2 runs (173 to 174 atoms): 496 to 687 s each on 16 vCPUs (AMD EPYC, Intel Xeon).", "single points with a core hole in r²SCAN, then LAK, then HSE06, in VASP, 2 runs (173 atoms): 3,731 to 3,937 s each on 16 vCPUs (AMD EPYC).", "LAK ground state, with core levels and field gradients, in VASP (173 atoms): 1,628 s on 16 vCPUs (Intel Xeon).", "HSE06 ground state, with core levels and field gradients, in VASP (173 atoms): 2,849 s on 16 vCPUs (Intel Xeon)."]}